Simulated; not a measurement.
{"formula": "CsPHSe3", "space_group": "C2/m", "property": "band gap", "method": {"name": "HSE06, without phonons or spin–orbit coupling, but for the values that name the coupling", "program": "dft", "known_error": "In our tests on 150 semiconductors to which it gave 1 to 4 eV, HSE06 missed the measured gap by 0.3 eV on average, and was up to about 1 eV too narrow in ionic ones."}, "values": {"band_gap_eV": 2.11, "gap_type": "direct", "valence_top_at": "Γ", "conduction_bottom_at": "Γ", "least_direct_gap_eV": 2.11, "band_gap_with_spin_orbit_eV": 2.11}, "structure": {"cell": {"a": 13.003, "b": 7.499, "c": 6.767, "beta": 98.21}, "sites": [["Cs", "4i", 0.1867, 0, 0.7156], ["P", "4i", 0.4811, 0, 0.331], ["H", "4g", 0, 0.2643, 0], ["Se", "4i", 0.3162, 0, 0.2463], ["Se", "8j", 0.0613, 0.2558, 0.2502]], "relaxed_in": "r²SCAN+rVV10", "starting_structure": "a calculated one from the Alexandria database"}, "ground_state": {"method": "r²SCAN+rVV10", "program": "dft", "energy_above_hull_meV_per_atom": 0, "band_gap_eV": 1.51, "magnetic_order": "none"}, "notes_on_the_results": {"notes": ["Spin–orbit coupling doesn't change the gap in r²SCAN on this structure, and so is taken not to change HSE06's."]}, "run_times": {"this_property": ["HSE06 single point with band energies (12 atoms, 30 k-points, bands at 6 k-points): 15 s on 16 vCPUs (Intel Xeon).", "r²SCAN single point, 2 runs (12 atoms): 10 s (30 k-points) and 36 s (120 k-points) on 4 vCPUs (Intel Xeon).", "r²SCAN single point with band energies (12 atoms, 30 k-points, bands at 74 k-points): 12 s on 16 vCPUs (Intel Xeon).", "r²SCAN single point with band energies (12 atoms, 30 k-points, bands at 24 k-points): 18 s on 4 vCPUs (Intel Xeon).", "r²SCAN+SOC single point with band energies (12 atoms, 30 k-points, with a search for the band edges over many further k-points): 15 s on 16 vCPUs (AMD EPYC).", "Together these used 15 vCPU-minutes.", "Of these, the runs added for a study of the band edges with spin–orbit coupling (methods run: r²SCAN, r²SCAN+SOC) used 11 vCPU-minutes.", "A calculation may also rest on runs that weren't added for it."]}}